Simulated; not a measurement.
{"material": "amorphous SiO₂/largely crystalline HfO₂ with an oxide layer of 75% Be and 25% Ga", "family": "dipole layers between amorphous silica and largely crystalline hafnia", "design": {"dopant": "Ga", "codopant": "Be", "share": 75}, "added_cations_1e14_per_cm2": {"Be": 5.44, "Ga": 1.81}, "method": "Learned potentials made this structure. NEP89 quenched the two films, and PET-MAD relaxed them, and then, with every mass set to 25 u, melted the middle of the stack at 5000 K, held it at 3200 K for 4.5 ps, cooled it to 1400 K in 9 ps and then to 100 K, and relaxed it. r²SCAN at 500 eV (PAW, Γ point, dipole correction) then relaxed it for up to 12 steps, towards 0.12 eV/Å. Atoms tagged 0 stayed where the potentials put them, and those tagged 2 moved as one body. The undoped stacks' and crystalline oxides' values were calculated beforehand in the DFT code, with the same PAW files. A threshold shift is the vacuum step of a blank, which is the same stack with a layer of HfO₂, less this stack's.", "check_against_measurements": "This method missed its check: for six elements, differences between mean shifts were 0.32 V off, where 0.25 was allowed and predicting no change gives 0.44. That supports a large change's direction, and not its size. The other quantities are unchecked. No measured shift was compared for Be. No measured shift was compared for Ga.", "limits": "There is no silicon channel, gate metal or fixed charge, and the layer was put at the interface by hand. The potentials have no explicit long-range electrostatics. PET-MAD's energies favour large dipoles more than r²SCAN's do, so it probably exaggerates differences between layers. The slab's free faces can set its gap. The melt's height is fixed by an assumed volume for each oxide, which the added thickness mostly repeats.", "note": "This is one small glass. Its step scatters from glass to glass by 0.6 to 1.2 V, depending on the layer, so only the mean of many is a prediction. A state's shares are as the DFT code divides it among the atoms, and another division would give other shares.", "zero_of_the_shifts": "The blank only adds HfO₂ to HfO₂, which should shift nothing, yet its vacuum step lies 0.26 ± 0.05 V from that of the stack with no layer, for an unknown cause. So the zero of these shifts is unsure by about that much, and those from the blank were mostly more negative than the measured ones.", "threshold_shift_of_all_cells_V": {"mean": 0.144, "standard_error": 0.078, "cells": 127, "mean_from_the_stack_with_no_layer": 0.412}, "r2SCAN": {"vacuum_step_hafnia_less_silica_eV": -1.406, "slab_gap_eV": 4.18, "highest_filled_state_shares": {"Si": 0.0, "O": 0.96, "Hf": 0.04, "Ga": 0.0, "Be": 0.0}, "lowest_empty_state_shares": {"Si": 0.01, "O": 0.36, "Hf": 0.62, "Ga": 0.0, "Be": 0.01}, "threshold_shift_V": -0.074, "largest_force_left_eV_per_angstrom": 0.09, "dopants": {"Be": {"effective_coordination_number": 3.34, "oxygen_bond_angstrom": 1.603, "share_of_its_oxygens_on_Si": 0.59, "share_of_its_oxygens_on_Hf": 0.53}, "Ga": {"effective_coordination_number": 3.9, "oxygen_bond_angstrom": 1.842, "share_of_its_oxygens_on_Si": 0.62, "share_of_its_oxygens_on_Hf": 0.38}}, "Si_O_Si_bridges": 39, "oxygens_on_one_Si": 18, "O_O_bonds": 0}, "structure_from_the_learned_potentials": {"cell_angstrom": [10.5, 10.5, 28.0], "elements": "Si O Si O O O O O O Si O O Si O O O Si O O O Si O O O Si O O O O O Si O Si Si Si Si Si Si O O O O O Si Si O O O Si O O Si O Si Si O O Si O Si O O O O Si O O O O O Si O O Hf O O O O O O O O Hf Hf O Hf O O Hf O O O O O O O O O Hf Hf Hf Hf Hf Hf Hf O Hf O O O O O Hf Hf Hf Hf O O O Hf O O O Hf O O O Hf O O O O O Hf Hf O O O O Hf O Hf O O O O Ga Be O O O Be O Be O Ga O Be O Be Be", "tags": "00101001100001000111111100000101000011100011011011010110011001000110111021122122111211212121211222121211122111121121221122221122221212211212122111111111111111111", "positions_angstrom": [[4.132, 8.754, 5.985], [2.688, 8.373, 5.283], [9.302, 7.515, 16.384], [7.721, 10.191, 6.346], [8.828, 9.106, 16.461], [3.812, 10.216, 6.593], [1.936, 1.716, 6.104], [1.967, 2.17, 10.9], [5.859, 0.81, 12.694], [5.612, 3.394, 6.697], [0.353, 2.418, 8.193], [10.269, 0.332, 6.699], [8.254, 7.881, 8.521], [9.324, 2.798, 10.357], [8.756, 3.938, 7.956], [3.432, 5.638, 8.403], [9.342, 2.672, 8.787], [3.342, 0.533, 13.292], [1.084, 4.503, 11.671], [6.479, 2.584, 10.744], [3.538, 7.886, 11.626], [6.468, 5.11, 10.24], [4.084, 0.74, 10.681], [1.227, 6.348, 9.894], [0.407, 1.832, 6.655], [3.043, 1.366, 8.373], [9.001, 9.326, 8.503], [4.945, 4.82, 6.274], [0.233, 7.231, 5.605], [10.486, 6.814, 12.282], [9.237, 6.753, 6.043], [3.389, 7.83, 10.001], [8.638, 3.799, 6.329], [2.546, 6.866, 9.028], [3.883, 5.871, 6.848], [1.753, 7.31, 6.131], [0.262, 5.738, 11.037], [9.054, 1.997, 11.71], [4.092, 3.359, 10.137], [9.83, 2.774, 5.828], [2.514, 5.866, 5.953], [5.71, 3.415, 8.301], [10.44, 2.35, 12.598], [0.823, 8.02, 13.053], [7.04, 8.724, 6.127], [8.875, 0.436, 11.564], [1.244, 7.024, 14.32], [8.46, 1.379, 8.309], [5.707, 3.684, 9.875], [7.981, 10.177, 13.898], [4.424, 7.41, 6.873], [7.714, 6.006, 10.858], [5.634, 8.903, 5.323], [9.419, 2.555, 16.525], [1.414, 3.002, 12.183], [9.16, 6.843, 7.666], [8.917, 5.226, 5.616], [3.283, 1.941, 9.931], [7.832, 7.392, 9.989], [3.354, 1.25, 6.804], [6.888, 8.104, 7.649], [9.235, 5.377, 10.625], [7.098, 3.296, 6.032], [4.581, 2.198, 6.293], [8.854, 0.055, 7.459], [4.615, 9.051, 12.021], [5.356, 10.169, 14.978], [1.863, 7.658, 7.75], [7.487, 6.344, 12.403], [3.894, 6.457, 12.195], [4.423, 0.161, 12.141], [8.114, 7.74, 5.38], [9.154, 1.484, 22.662], [5.035, 8.544, 16.115], [7.216, 5.001, 19.128], [6.345, 1.482, 22.713], [9.155, 4.987, 22.66], [5.046, 6.688, 17.64], [1.415, 3.233, 20.901], [3.91, 8.483, 22.664], [6.947, 4.843, 14.981], [0.331, 9.948, 18.443], [5.206, 4.172, 15.309], [10.449, 10.231, 22.289], [8.13, 2.85, 12.803], [3.574, 3.054, 18.365], [3.905, 1.489, 22.658], [5.354, 2.235, 15.007], [7.782, 1.484, 21.19], [2.106, 5.573, 16.52], [3.946, 6.732, 20.704], [8.131, 3.322, 17.048], [9.16, 8.485, 22.663], [10.377, 4.529, 14.295], [3.12, 7.786, 16.146], [3.902, 4.987, 22.664], [6.344, 4.982, 22.714], [3.94, 3.24, 20.704], [6.85, 3.115, 18.494], [5.199, 6.733, 22.289], [8.922, 10.204, 18.583], [2.533, 4.985, 21.188], [9.585, 0.005, 15.166], [3.13, 6.581, 18.054], [6.862, 6.871, 18.538], [6.665, 3.234, 20.9], [10.452, 6.734, 22.285], [3.461, 10.339, 16.805], [5.675, 9.188, 17.903], [9.269, 0.988, 16.978], [5.232, 1.721, 18.581], [9.191, 3.232, 20.706], [1.592, 3.973, 15.423], [3.784, 1.082, 15.13], [7.782, 4.984, 21.189], [4.322, 10.448, 18.688], [9.194, 10.232, 20.705], [1.095, 4.984, 22.711], [9.164, 6.906, 14.833], [1.54, 9.225, 17.127], [1.094, 1.482, 22.717], [6.351, 8.485, 22.715], [6.668, 10.233, 20.897], [5.194, 3.234, 22.287], [5.241, 3.921, 17.42], [7.854, 1.405, 19.097], [6.67, 6.735, 20.903], [5.202, 10.232, 22.288], [1.418, 10.234, 20.901], [3.944, 10.23, 20.706], [8.217, 6.651, 17.186], [9.194, 6.735, 20.703], [0.331, 7.595, 16.9], [2.537, 8.485, 21.189], [2.531, 1.484, 21.19], [2.778, 8.475, 18.797], [2.811, 4.843, 18.996], [1.421, 6.735, 20.895], [0.342, 3.234, 16.782], [10.445, 3.232, 22.29], [2.736, 1.374, 19.031], [7.786, 8.484, 21.19], [1.101, 8.482, 22.712], [6.212, 7.539, 15.009], [2.104, 8.472, 12.219], [2.168, 3.041, 13.629], [7.385, 6.414, 14.206], [9.514, 3.217, 13.788], [7.89, 8.524, 19.112], [3.578, 5.362, 14.601], [5.105, 4.039, 13.111], [8.915, 9.914, 12.656], [10.229, 9.221, 13.324], [2.558, 6.551, 15.258], [1.016, 10.296, 15.535], [6.243, 2.721, 12.543], [9.401, 2.123, 14.926], [10.364, 6.082, 14.141], [3.042, 2.75, 16.326], [4.131, 5.279, 13.077], [6.473, 0.009, 13.928]]}, "structure_after_r2SCAN": {"cell_angstrom": [10.5, 10.5, 28.0], "elements": "Si O Si O O O O O O Si O O Si O O O Si O O O Si O O O Si O O O O O Si O Si Si Si Si Si Si O O O O O Si Si O O O Si O O Si O Si Si O O Si O Si O O O O Si O O O O O Si O O Hf O O O O O O O O Hf Hf O Hf O O Hf O O O O O O O O O Hf Hf Hf Hf Hf Hf Hf O Hf O O O O O Hf Hf Hf Hf O O O Hf O O O Hf O O O Hf O O O O O Hf Hf O O O O Hf O Hf O O O O Ga Be O O O Be O Be O Ga O Be O Be Be", "tags": "00101001100001000111111100000101000011100011011011010110011001000110111021122122111211212121211222121211122111121121221122221122221212211212122111111111111111111", "positions_angstrom": [[4.132, 8.754, 5.985], [2.688, 8.373, 5.283], [9.555, 7.12, 16.314], [7.721, 10.191, 6.346], [9.042, 8.698, 16.395], [3.812, 10.216, 6.593], [1.936, 1.716, 6.104], [2.092, 1.986, 10.894], [6.041, 0.605, 12.595], [5.612, 3.394, 6.697], [0.353, 2.418, 8.193], [10.269, 0.332, 6.699], [8.254, 7.881, 8.521], [9.395, 2.701, 10.364], [8.756, 3.938, 7.956], [3.432, 5.638, 8.403], [9.342, 2.672, 8.787], [3.504, 0.39, 13.192], [1.151, 4.311, 11.505], [6.61, 2.495, 10.659], [3.712, 7.729, 11.558], [6.543, 5.044, 10.219], [4.249, 0.627, 10.591], [1.265, 6.329, 9.906], [0.407, 1.832, 6.655], [3.043, 1.366, 8.373], [9.001, 9.326, 8.503], [4.945, 4.82, 6.274], [0.233, 7.231, 5.605], [10.631, 6.541, 12.319], [9.237, 6.753, 6.043], [3.449, 7.81, 9.954], [8.638, 3.799, 6.329], [2.546, 6.866, 9.028], [3.883, 5.871, 6.848], [1.753, 7.31, 6.131], [0.332, 5.585, 10.979], [9.234, 1.782, 11.658], [4.182, 3.266, 10.193], [9.83, 2.774, 5.828], [2.514, 5.866, 5.953], [5.71, 3.415, 8.301], [10.605, 2.15, 12.539], [1.018, 7.753, 13.048], [7.04, 8.724, 6.127], [9.104, 0.221, 11.477], [1.48, 6.713, 14.259], [8.46, 1.379, 8.309], [5.779, 3.618, 9.879], [8.144, 9.88, 13.781], [4.424, 7.41, 6.873], [7.793, 5.933, 10.809], [5.634, 8.903, 5.323], [9.503, 2.158, 16.452], [1.539, 2.87, 12.127], [9.16, 6.843, 7.666], [8.917, 5.226, 5.616], [3.395, 1.846, 9.923], [7.882, 7.351, 9.988], [3.354, 1.25, 6.804], [6.888, 8.104, 7.649], [9.305, 5.3, 10.538], [7.098, 3.296, 6.032], [4.581, 2.198, 6.293], [8.854, 0.055, 7.459], [4.777, 8.905, 11.938], [5.528, 9.868, 14.841], [1.863, 7.658, 7.75], [7.616, 6.237, 12.364], [4.14, 6.282, 12.024], [4.584, 0.014, 12.038], [8.114, 7.74, 5.38], [9.282, 1.017, 22.534], [5.216, 8.247, 16.014], [7.424, 4.515, 18.994], [6.473, 1.015, 22.585], [9.283, 4.52, 22.532], [5.273, 6.314, 17.579], [1.543, 2.766, 20.773], [4.038, 8.016, 22.536], [7.221, 4.578, 14.911], [0.48, 9.532, 18.33], [5.453, 3.978, 15.211], [10.577, 9.764, 22.161], [8.29, 2.559, 12.788], [3.666, 2.641, 18.24], [4.033, 1.022, 22.53], [5.462, 2.011, 14.919], [7.91, 1.017, 21.062], [2.38, 5.135, 16.346], [4.074, 6.265, 20.576], [8.111, 2.819, 16.842], [9.289, 8.018, 22.535], [10.475, 4.237, 14.246], [3.31, 7.416, 16.127], [4.03, 4.52, 22.536], [6.472, 4.515, 22.586], [4.068, 2.773, 20.576], [6.94, 2.65, 18.377], [5.327, 6.266, 22.161], [9.07, 9.762, 18.454], [2.662, 4.518, 21.06], [9.75, -0.383, 15.072], [3.356, 6.183, 17.969], [7.121, 6.376, 18.398], [6.793, 2.767, 20.772], [10.58, 6.266, 22.157], [3.631, 9.952, 16.685], [5.865, 8.902, 17.754], [9.422, 0.589, 16.883], [5.331, 1.316, 18.445], [9.319, 2.765, 20.578], [1.607, 3.583, 15.431], [3.981, 0.78, 15.057], [7.91, 4.517, 21.061], [4.455, 10.035, 18.584], [9.322, 9.765, 20.577], [1.223, 4.517, 22.583], [9.412, 6.628, 14.736], [1.731, 8.835, 17.033], [1.223, 1.015, 22.589], [6.479, 8.018, 22.587], [6.796, 9.766, 20.769], [5.322, 2.767, 22.159], [5.323, 3.544, 17.318], [7.959, 0.95, 18.964], [6.798, 6.268, 20.775], [5.33, 9.765, 22.16], [1.546, 9.767, 20.773], [4.073, 9.763, 20.578], [8.524, 6.18, 17.095], [9.323, 6.268, 20.575], [0.577, 7.173, 16.836], [2.665, 8.018, 21.062], [2.659, 1.017, 21.062], [2.968, 8.067, 18.717], [2.933, 4.432, 18.874], [1.549, 6.268, 20.767], [0.34, 2.954, 16.828], [10.573, 2.765, 22.162], [2.862, 0.933, 18.912], [7.914, 8.017, 21.063], [1.23, 8.015, 22.584], [6.538, 7.295, 15.049], [2.288, 8.238, 12.228], [2.302, 2.981, 13.554], [7.633, 6.171, 14.16], [9.656, 2.925, 13.748], [8.034, 8.07, 18.984], [4.058, 5.354, 14.51], [5.354, 3.865, 13.031], [9.106, 9.67, 12.55], [10.402, 8.952, 13.245], [2.831, 6.213, 15.154], [1.163, 9.858, 15.436], [6.427, 2.504, 12.465], [9.665, 1.769, 14.851], [10.57, 5.778, 14.011], [3.03, 2.285, 16.26], [4.467, 5.176, 12.99], [6.641, -0.268, 13.795]]}, "run_times": ["melt and quench of 2 cells with the learned potential PET-MAD, 64 runs (161 atoms): 1,880 to 5,848 s each on 4 vCPUs (AMD EPYC, Intel Xeon).", "r²SCAN relaxation, 127 runs (161 atoms): 128 to 845 s each on 16 vCPUs (AMD EPYC, Intel Xeon).", "HSE06 single point, 4 runs (161 atoms): 317 to 617 s each on 16 vCPUs (AMD EPYC)."]}